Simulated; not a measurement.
{"formula": "CaLaGa2", "space_group": "Amm2", "property": "plasma frequency and Fermi velocity", "method": {"name": "r²SCAN", "program": "The DFT code and BoltzTraP2 26.3.1", "known_error": "In our tests on 28 metals, its plasma frequencies missed the measured ones by 13% in the median and were mostly too high, most of all in the magnets Fe and FeSn, at 1.7 and 2.6 times the measured."}, "notes": ["BoltzTraP2 interpolated the bands from 760 irreducible k-points. The sums over the Fermi surface are at 300 K, without spin–orbit coupling. The plasma frequency is Drude's, unscreened. All electrons are taken to have one mean free path λ, which isn't calculated. Correlations that make electrons heavier are left out."], "structure": {"cell": {"a": 4.266, "b": 4.512, "c": 11.338}, "sites": [["Ca", "2a", 0, 0, 0], ["La", "2b", 0.5, 0, 0.2782], ["Ga", "2a", 0, 0, 0.7037], ["Ga", "2b", 0.5, 0, 0.5687]], "relaxed_in": "r²SCAN", "starting_structure": "a calculated one from the Open Quantum Materials Database"}, "values": {"plasma_frequency_eV": 2.39, "rms_fermi_velocity_1e5_m_per_s": 2.91, "resistivity_times_mean_free_path_1e-16_ohm_m2": 26.4, "lowest_plasma_frequency_eV": 1.91, "highest_plasma_frequency_eV": 2.74, "resistivity_times_mean_free_path_along_best_axis_1e-16_ohm_m2": 20.3, "resistivity_times_mean_free_path_along_worst_axis_1e-16_ohm_m2": 35.9}, "ground_state": {"method": "r²SCAN", "program": "dft", "energy_above_hull_meV_per_atom": 22, "magnetic_order": "none"}, "notes_on_the_results": {"notes": ["The plasma frequency is 2.74 eV along b, 2.45 along a and 1.91 along c, with a root mean square of 2.39. On their own k-mesh, these sums have 0.71 states per eV and atom at the Fermi level.", "The resistivity times λ is 20.3 × 10⁻¹⁶ Ω m² along b, 27.4 along a and 35.9 along c, with a harmonic mean of 26.4."]}, "run_times": {"this_property": ["r²SCAN single point with band energies, 4 runs (4 atoms, 400 k-points): from 19 s (bands at 126 k-points) to 33 s (bands at 320 k-points) on 4 vCPUs (AMD EPYC), summing to 97 s.", "r²SCAN single point with band energies (4 atoms, 400 k-points, bands at 760 k-points): 11 s on 16 vCPUs (AMD EPYC).", "BoltzTraP2, band interpolation and Boltzmann transport, 3 runs (4 atoms, 5 bands): from 4 s (126 irreducible k-points) to 7 s (760 irreducible k-points) on 4 vCPUs (AMD EPYC), summing to 16 s.", "Together these used 10 vCPU-minutes."]}}